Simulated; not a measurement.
{"formula": "ZrTaW4", "space_group": "F-43m", "property": "relaxed structure and formation energy", "method": {"name": "r²SCAN", "program": "dft", "known_error": "On alloys and other crystals with few anions or none in our tests, it missed measured formation enthalpies by 0.05 eV per atom and volumes by 1.5% on average. Its competing phases and elements may have used any of our builds. Put on one zero, their energies agreed within 0.13 meV per atom in nine of ten, but about one magnetic run in fifty ended in another state."}, "notes": ["A learned potential took the relaxation's first steps, and DFT finished it. No distortion of lower symmetry was looked for, except any that an order of spins or orbitals brings, so the crystal may be unstable against one.", "The values with spin–orbit coupling rest on a further run, with no atom moved. All the others leave it out.", "The hull is built from a list of measured and predicted phases of these elements, in the same method. Most of those were relaxed by a learned potential and then loosely by DFT, which in a few left the potential's cell as it was.", "In our tests the cohesive energies of 22 transition metals missed by 0.4 eV per atom on average, and a compound carries its elements' errors in proportion.", "The states at the Fermi level are averaged over about 0.1 eV.", "The formation energy is relative to ω-Zr (lower in r²SCAN than its usual form), bcc Ta and bcc W.", "Our list of phases has no other structure of this formula, so none was compared."], "structure": {"cell": {"a": 7.539}, "sites": [["Zr", "4a", 0, 0, 0], ["Ta", "4c", 0.25, 0.25, 0.25], ["W", "16e", 0.6249, 0.6249, 0.6249]], "relaxed_in": "r²SCAN", "before_relaxation": {"source": "a calculated one from the Alexandria database", "space_group": "F-43m", "cell": {"a": 7.575}, "sites": [["Zr", "4a", 0, 0, 0], ["Ta", "4c", 0.25, 0.25, 0.25], ["W", "16e", 0.6249, 0.6249, 0.6249]]}}, "values": {"formation_energy_eV_per_atom": -0.049, "energy_above_hull_meV_per_atom": 78, "cohesive_energy_eV_per_atom": 7.64, "band_gap_eV": 0.0, "states_at_fermi_level_per_eV_per_atom": 0.42, "unenhanced_sommerfeld_coefficient_mJ_per_K2_per_mol_of_atoms": 0.99, "density_g_per_cm3": 15.62, "volume_Å3_per_atom": 17.85, "magnetic_order": "none", "formation_energy_with_spin_orbit_eV_per_atom": -0.043, "band_gap_with_spin_orbit_eV": 0.0, "states_at_fermi_level_with_spin_orbit_per_eV_per_atom": 0.46, "dimensions_of_bonding": 3, "is_polar": false, "nearest_neighbours_Å": {"W–W": 2.66, "Ta–W": 3.13, "Zr–W": 3.13}, "neighbours": {"Zr": "12 W at 3.13 Å and 4 Ta at 3.26 Å", "Ta": "12 W at 3.13 Å and 4 Zr at 3.26 Å", "W": "6 W (3 at 2.66 and 3 at 2.67 Å), 3 Ta at 3.13 Å and 3 Zr at 3.13 Å [icosahedron]"}, "lowest_mixture_of_other_formulas": [{"formula": "TaW2", "space_group": "I4/mmm", "share_of_atoms": 0.5, "formation_energy_eV_per_atom": -0.119, "structure_is_from": "OQMD"}, {"formula": "ZrW2", "space_group": "Fd-3m", "share_of_atoms": 0.5, "formation_energy_eV_per_atom": -0.135, "structure_is_from": "the Materials Project"}], "energy_above_that_mixture_meV_per_atom": 78}, "notes_on_the_results": {"notes": ["No lower state came from starting with parallel spins."]}, "run_times": {"relaxation_and_ground_state": ["The learned potential PET-MAD, first guess at the structure, which DFT may not use (6 atoms): 16 s on 4 vCPUs (AMD EPYC).", "r²SCAN single point, 5 runs (6 atoms): from 7 s (7×7×7 k-mesh, spin-polarised, light settings) to 10 s (1,024 k-points) on 4 vCPUs, summing to 44 s.", "r²SCAN relaxation (6 atoms, 7×7×7 k-mesh, 5 steps): 10 s on 4 vCPUs (AMD EPYC).", "r²SCAN single point with band energies (6 atoms, 432 k-points, bands at 83 k-points): 17 s on 4 vCPUs (Intel Xeon).", "r²SCAN single point with density of states (6 atoms, 6×6×6 k-mesh, 12×12×12 k-mesh for the density of states): 7 s on 4 vCPUs (AMD EPYC).", "r²SCAN+SOC single point with density of states (6 atoms, 6×6×6 k-mesh, 12×12×12 k-mesh for the density of states): 9 s on 16 vCPUs (AMD EPYC).", "Together these used 8.7 vCPU-minutes."]}}